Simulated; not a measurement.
{"formula": "LiEuLuSe3", "space_group": "C2/m", "property": "orbital make-up of the electronic states", "method": {"name": "r²SCAN, with Löwdin's projections of the states", "program": "our DFT code", "known_error": "In our tests on 61 crystals, our DFT code and VASP agreed within 0.05 eV on a centre and 1 point on a share nine times in ten, but another choice of orbitals often changes a share by 10 to 60% of itself, and typically moves a centre by 0.1 eV, or by 0.3 for an early metal's d and 0.7 for a metal's p."}, "notes": ["Our DFT code projects the states on free atoms' orbitals, made orthogonal by Löwdin's method, and our own script averages over energy, so counts and shares are approximate.", "A shell's centre is the mean energy of the middle 80% of its filled states, over all its element's atoms, and its marks are the means around their 10% and 90% points. Its count includes its share of the bonds, so a formally empty shell has one too.", "Energies are from the Fermi level, and states are counted down to −12 eV, or −17 for Eu 5d, Lu 5d and Se 4p. A shell may have gaps between its marks, so its centre is a mean and needn't be a level. Weight in a distant band can pull a mark far out, and the centre too.", "Densities of states are of both spins, and are converged to about 5%, except beside narrow peaks and in dips. Those at the Fermi level are averaged over about 0.1 eV, so beside a steep edge they take in its tail.", "Most metals' empty p shells aren't projected on, so their neighbours' counts and shares take in part of that weight.", "The d shells of Eu and Lu are wide enough to take in part of the neighbours' states, so their weight in the filled states and at the Fermi level can be too high.", "r²SCAN puts Lu's filled 4f levels too high, so their centre is too shallow.", "The remaining notes are on the crystal's structure and ground state.", "r²SCAN can make the volume of a compound of divalent Eu 5% too small.", "r²SCAN can choose the wrong magnetic order in a metal."], "caution": "The crystal's structure or ground state is in some doubt; see the notes after the results.", "structure": {"cell": {"a": 17.404, "b": 4.036, "c": 8.51, "beta": 104.11}, "sites": [["Li", "4i", 0.0052, 0, 0.7001], ["Eu", "4i", 0.3651, 0, 0.9337], ["Lu", "4i", 0.334, 0, 0.4132], ["Se", "2a", 0, 0, 0], ["Se", "2d", 0, 0.5, 0.5], ["Se", "4i", 0.1682, 0, 0.3572], ["Se", "4i", 0.176, 0, 0.8165]], "relaxed_in": "r²SCAN", "starting_structure": "a calculated one from the Open Quantum Materials Database"}, "values": {"filled_shells": {"Eu 5d": {"electrons_per_atom": 1.4, "centre_eV": null, "lower_mark_eV": null, "upper_mark_eV": -2.3}, "Eu 4f": {"electrons_per_atom": 6.9, "centre_eV": -0.14, "lower_mark_eV": -0.2, "upper_mark_eV": -0.1}, "Lu 5d": {"electrons_per_atom": 1.9, "centre_eV": null, "lower_mark_eV": null, "upper_mark_eV": -2.8}, "Lu 4f": {"electrons_per_atom": 14.0, "centre_eV": -6.18, "lower_mark_eV": -6.2, "upper_mark_eV": -6.1}, "Se 4p": {"electrons_per_atom": 4.8, "centre_eV": -3.74, "lower_mark_eV": -5.2, "upper_mark_eV": -2.4}}, "states_at_the_fermi_level_per_eV_per_atom": null, "mean_states_per_eV_per_atom_in_ranges_from_the_fermi_level": {"−1.5 to 0 eV": 0.78, "−0.3 to 0 eV": 3.89, "0 to 0.3 eV": 0.032, "0 to 1.5 eV": 0.19}, "shares_at_the_fermi_level_percent": {"Eu 4f": 96, "Se 4p": 1, "Eu 5d": 1, "Lu 5d": 1}, "states_at_the_fermi_level_per_eV_per_atom_of_its_element": null}, "ground_state": {"method": "r²SCAN", "program": "our DFT code", "energy_above_hull_meV_per_atom": 23, "magnetic_order": "antiferromagnetic", "kind_of_order_is_decided_in_this_method": false}, "notes_on_the_results": {"notes": ["Part of Eu 5d lies far down, among the s bands, which pull its lower mark down to −13.7 eV, and can pull its centre too, which comes out at −5.23 eV, so neither is given as a value.", "Part of Lu 5d lies far down, among the s bands, which pull its lower mark down to −13.9 eV, and can pull its centre too, which comes out at −5.19 eV, so neither is given as a value.", "No value is given for the states at the Fermi level, since the states vary too steeply with energy there for an average to describe them.", "Within 1.5 eV of the Fermi level the density of states, per eV and atom and averaged over about 0.1 eV, is highest (5.30) at −0.15 eV. It stays above half of that from −0.23 to −0.03 eV. Unaveraged, it is under 0.002, as in a gap or a very light band, from about −1.84 to −0.34 eV.", "These states are calculated without spin–orbit coupling, which would split Eu 4f, Lu 4f and Se 4p.", "The remaining notes are on the crystal's structure and ground state.", "The magnetic order is undecided, since the lowest states are too close to rank with confidence.", "r²SCAN puts europium's filled 4f states too high, which often closes a gap. In that functional the crystal's electrons nearly fill whole bands, so the real one may well be a semiconductor."]}, "run_times": {"this_property": ["Our DFT code, r²SCAN single point with density of states (24 atoms, 135 k-points, 512-point k-mesh for the density of states, spin-polarised): 5.2 min on 16 vCPUs (Intel Xeon)."]}}